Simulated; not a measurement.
{"formula": "NiAgAu", "space_group": "P4/nmm", "property": "magnetocrystalline anisotropy and orbital moments", "method": {"name": "r²SCAN with spin–orbit coupling, in the projected form, by second variation, summed by tetrahedra", "program": "dft", "known_error": "On 20 ferromagnetic metals in our tests, given their measured structures and orders, it had the measured easy direction for 16 and the anisotropy constant within a factor of two for 10, but another order can reverse its sign. r²SCAN has no unique form for spins that can tilt. On 60 random magnets with small cells, in the DFT code but with smearing, older PAW data and coarser k-meshes, the spin–orbit part in its multicollinear form, which we trust less, differed from the projected form's by a median of 21%, and had the other sign for 6. In the projected form, second variation came within 10% of self-consistent runs for 56 of the 58 of those that had both."}, "notes": ["With so heavy an element, second variation can be a third off a self-consistent result.", "The anisotropy is for 0 K, and includes the dipolar energy. We haven't tested the orbital moments against measurements.", "The remaining notes are on the crystal's structure and ground state.", "r²SCAN can give a metal moments that are too large, or that the real one lacks, and can choose the wrong order."], "caution": "The crystal's structure or ground state is in some doubt; see the notes after the results.", "structure": {"origin_choice": 2, "cell": {"a": 2.879, "c": 10.936}, "sites": [["Ni", "2c", 0.25, 0.25, 0.057], ["Ag", "2c", 0.25, 0.25, 0.4054], ["Au", "2c", 0.25, 0.25, 0.7862]], "relaxed_in": "r²SCAN", "starting_structure": "a calculated one from the Alexandria database"}, "values": {"anisotropy_constant_MJ_per_m3": 2.84, "anisotropy_energy_meV_per_magnetic_atom": 0.8, "easy_axis": "c", "direction_is_clear_of_the_k_point_error": true, "spin_magnetisation_T": 0.16, "orbital_moments_μB": {"spins along c": {"Ni": 0.064}, "spins along a": {"Ni": 0.053}}}, "ground_state": {"method": "r²SCAN", "program": "dft", "energy_above_hull_meV_per_atom": 91, "magnetic_order": "ferromagnetic", "kind_of_order_is_decided_in_this_method": false}, "notes_on_the_results": {"notes": ["Spin–orbit coupling is added to the collinear state by second variation. In r²SCAN the spin moments within atomic spheres are Ni 0.70 μB.", "The easy axis is c. Spins at right angles to it, along a, cost 0.80 meV per magnetic atom more, so K = 2.84 MJ/m³, to within about 0.22 from the k-points and how they are summed.", "In meV per magnetic atom, the energy along a less that along c is made of +0.69 from spin–orbit coupling in second variation with smearing, +0.12 from removing the smearing and −0.01 from the dipolar fields between the atoms (without a sample's shape). Half the change in each element's spin–orbit energy is Ni +0.35, Ag +0.00, Au +0.28. That splits what two elements cause together equally between them, and would add up to the first part if second order were exact.", "Orbital moments are means over a site's atoms, projected on orthogonalised (Löwdin) atomic orbitals, in second variation, and positive where parallel to the atom's spin.", "The anisotropy field 2|K|/M would be 44.2 T and the hardness 11.69, but no field, magnetic hardness or energy product is given as a value where μ₀M is under 0.2 T.", "The dipolar part is summed over the spin density of the run without spin–orbit coupling. It leaves out each atom's field on itself, taking an atom to be all the points that lie nearest to it.", "In its projected form, r²SCAN sees the spin density only along the direction that is being tested, so a tilt of the spins away from that direction has no exchange field.", "The finest k-mesh has 10,800 points. The directions' energies are summed on it by tetrahedra, which have no smearing but converge more slowly with the k-mesh. The density, the spin and orbital moments and the elements' shares have a Gaussian smearing of 0.1 eV. The PAW data and the cutoff, of 528 eV, are the defaults of the DFT code.", "The remaining notes are on the crystal's structure and ground state.", "The magnetic order is undecided, since the lowest states are too close to rank with confidence."]}, "run_times": {"this_property": ["r²SCAN single point (6 atoms, 400 k-points, spin-polarised): 34 s on 4 vCPUs (Intel Xeon).", "NumPy and SciPy, dipolar sum over the spin density: 6 s on 4 vCPUs (Intel Xeon).", "r²SCAN single point with force-theorem magnetic anisotropy, continued from the converged state, 2 runs (6 atoms, 400 k-points, spin-polarised): 5.6 min (3,200-point k-mesh for the non-self-consistent bands) and 16 min (10,800-point k-mesh for the non-self-consistent bands) on 4 vCPUs (Intel Xeon).", "Together these used 89 vCPU-minutes."]}}